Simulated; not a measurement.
{"step": "SiH3* → SiH2* + H*", "face": "MnP-type RhSi(011)", "about": "Part of a network of reactions for the thermal atomic layer deposition of RhSi on itself. The slab was cut from the crystal at rev-vdW-DF2's lattice (a = 5.570, b = 3.107, c = 6.393 Å), and is 7.0 Å thick, with its lowest 50% of atoms held and Si outermost. In rev-vdW-DF2 it had the lowest surface energy of 38 endings of 9 low-index faces that aren't polar, each in its smallest cell, at chemical potentials midway between those of the film's equilibria with its two neighbouring solids. In rev-vdW-DF2's tests of this slab with Cl, CO and an adatom, a finer k-mesh than the energies' moved an energy of adsorption by up to 0.02 eV (1.2%), and more held layers by 0.05 eV (3.8%), where the percentages are of those energies' mean size. The film is taken to be this form of the crystal, though it may grow in another, or be amorphous.", "method": "Plane-wave PAW DFT in our DFT code. rev-vdW-DF2 made the structures and vibrations, from starts that learned potentials proposed, and r²SCAN+rVV10, optB88-vdW and RPBE are single points on those structures. optB88-vdW is close kin to rev-vdW-DF2, so their agreement shows little, and RPBE has no dispersion, so it binds large fragments too weakly. A star marks what is adsorbed. Each fragment is alone in its cell on a clean face, where a film that grows is crowded and rough. Energies are electronic, with no zero-point energy unless they say so. The slab is Rh48Si48, with its lowest 48 atoms held, in a cell of 1.58 nm² by 22.5 Å, with a dipole correction. Its k-mesh is 2×2 shifted for structures and 2×2 shifted for energies, which are extrapolated from a Gaussian smearing of 0.2 eV. Each energy had a search for lower electronic states. rev-vdW-DF2's also tested for a magnet, and the other methods have spin only where it found one. Wavenumbers are with the slab held still, so by the reduced mass the stretch of a bond to one of its atoms is too low, by up to about half where that atom is much the lighter. Reactants and products are each at their lowest found, and apart, from runs that aren't among those timed here. Atoms count as bonded within 1.22 times the sum of their covalent radii plus 0.1 Å, and hollows of different stacking aren't told apart.", "search": "The learned potential PET-MAD began 18 scans and 40 guesses with the bonds half made, and refined the lowest, which it also tried at 24 other places. Another learned potential climbed from 32 copies of the lowest tops. DFT tried 2 of the lowest paths, and a lower one may exist. Moves between sites and conformers are taken to be faster than the step. One calculator jumped between all these structures, which is the likely cause of any warning on its trajectory's energy.", "known_errors": ["Against 15 barriers of small molecules on Ru, Rh, Ir and NiAl, derived from measurements (three are those of functionals that match molecular beams, one of them RPBE), the mean absolute error was 0.41 eV (46% of the mean size) in rev-vdW-DF2, 0.50 (55%) in r²SCAN+rVV10, 0.35 (39%) in optB88-vdW and 0.16 (18%) in RPBE. On average rev-vdW-DF2 put the 7 from the gas 0.56 eV (77%) too low, the 5 splittings on the surface 0.29 eV (31%) too low and the 3 recombinations 0.28 eV (22%) too high. In rev-vdW-DF2, 29 differences between them of over 0.2 eV (0.87 on average) were 58% off, and 86% had the right sign. So rev-vdW-DF2 missed our pass mark (0.2 eV and 25%, with differences under 50% off and 85% right in sign). RPBE met it. Trends between faces are barely tested. No measured case had a halogen, a precursor or a large ligand, or was on Mo or a silicide.", "A random 162 steps were searched again on PET-MAD alone, about three times as hard and from another seed. In rev-vdW-DF2 its top was over 0.1 eV lower (about 14% of a typical barrier) in 24, and that much higher in 11. Only 10 of the lower ones were converged saddles that lead to the products, and those were at most 0.5 eV lower.", "As a test of the program alone, VASP made r²SCAN+rVV10 single points on the same structures for 1099 steps of smaller fragments without spin. Its barriers differed from our DFT code's by a mean 0.004 eV (0.6% of their mean size), and by at most 0.03."], "outcome": "The top is a saddle that was converged on DFT's forces, with a negative curvature along its mode. DFT relaxations from its two sides gave the structures before and after it. Those could stop at 0.05 eV/Å, so either may be a shelf and no true minimum.", "top_above_the_reactants_eV": {"rev-vdW-DF2": 0.2, "r²SCAN+rVV10": 0.19, "optB88-vdW": 0.19, "RPBE": 0.2, "range": "0.01 eV, 5% of their mean size (0.01 eV without RPBE)"}, "reaction_energy_eV": {"rev-vdW-DF2": -0.09, "r²SCAN+rVV10": -0.11, "optB88-vdW": -0.14, "RPBE": -0.1, "range": "0.05 eV, 45% of their mean size (0.05 eV without RPBE)", "signs": "agree"}, "rates": {"about": "By transition-state theory, at kT/h over the highest in free energy of the top and the two sides, with no tunnelling, diffusion or count of equivalent paths. Where two fragments meet, a constant is per site, and is to be multiplied by both coverages. The adsorbate's atoms vibrate harmonically on a rigid slab, with imaginary modes and those under 50 cm⁻¹ raised to that, which understates the entropy of what is loosely bound.", "°C": [200, 300, 400], "forward": {"rev-vdW-DF2_zero_point_change_to_the_top_eV": -0.04, "rev-vdW-DF2_prefactor_over_the_top_at_300_°C_per_s": "5.4e+12", "log10_rate_constant_per_s": {"rev-vdW-DF2": [11.0, 11.4, 11.6], "r²SCAN+rVV10": [11.1, 11.4, 11.7], "optB88-vdW": [11.1, 11.4, 11.7], "RPBE": [11.0, 11.4, 11.6], "range": [0.1, 0.0, 0.1], "range_without_RPBE": [0.1, 0.0, 0.1]}}, "backward": {"rev-vdW-DF2_zero_point_change_to_the_top_eV": -0.04, "rev-vdW-DF2_prefactor_over_the_top_at_300_°C_per_s": "3.6e+12", "log10_rate_constant_per_s": {"rev-vdW-DF2": [9.8, 10.3, 10.7], "r²SCAN+rVV10": [9.7, 10.2, 10.6], "optB88-vdW": [9.4, 10.0, 10.4], "RPBE": [9.7, 10.3, 10.6], "range": [0.4, 0.3, 0.3], "range_without_RPBE": [0.4, 0.3, 0.3]}}}, "in_rev-vdW-DF2": {"apart": {"SiH3*": "Si to 2 Rh; H to 1 Rh", "H*": "H to 1 Si", "SiH2*": "Si to 2 Rh"}, "along_the_path": {"before": {"eV_against_the_top_on_the_structures_mesh": -0.19, "parting_Si1–H3_Å": 1.51, "bonded": "Si to 2 Rh; H to 1 Rh"}, "top": {"eV_against_the_top_on_the_structures_mesh": 0.0, "parting_Si1–H3_Å": 1.99, "bonded": "Si to 2 Rh and 1 Si; H to 1 Si"}, "after": {"eV_against_the_top_on_the_structures_mesh": -0.34, "parting_Si1–H3_Å": 3.13, "bonded": "Si to 2 Rh; H to 1 Si"}}, "at_the_top": {"bonds_to_the_slab_Å": {"Si1–Rh(s)": [2.35, 2.52], "Si1–Si(s)": [2.74], "H3–Si(s)": [1.59]}, "own_bonds_Å": {"Si1–H2": 1.5, "Si1–H4": 1.5}, "bader_charge_e": -0.1, "bader_charges_e": {"Si1": 1.78, "H2": -0.64, "H3": -0.63, "H4": -0.61}, "work_function_eV": {"clean": 4.84, "with_it": 4.77}, "d_band_centre_of_the_bonded_atoms_when_clean_eV": -2.06, "largest_move_of_a_slab_atom_Å": 0.22, "wavenumbers_cm-1": "214i 135 264 298 440 508 623 750 905 1637 2078 2114", "structure_Å": "Si1 0.00 0.00 1.32; H2 0.24 0.99 2.42; H3 -1.92 -0.36 1.69; H4 0.04 -1.36 1.96; Rh(s) -0.53 0.92 -0.78; Rh(s) 1.49 -0.99 -0.46; Si(s) -2.50 -0.23 0.21"}}, "run_times": ["a search for a fragment's poses with the learned potential PET-MAD (100 atoms): 201 s on 16 vCPUs (Intel Xeon).", "a search for a step's saddles with the learned potential PET-MAD (100 atoms): 708 s on 16 vCPUs (AMD EPYC).", "rev-vdW-DF2 search for a saddle and its ends in our DFT code, with the learned potential PET-MAD choosing the steps (100 atoms): 1,148 s on 16 vCPUs (AMD EPYC).", "rev-vdW-DF2 relaxation of a slab in our DFT code (96 atoms): 34 s on 16 vCPUs (AMD EPYC).", "rev-vdW-DF2 single point on a slab in our DFT code, with a search for lower electronic states, 3 runs (96 to 100 atoms): 20 to 333 s each on 16 vCPUs (AMD EPYC, Intel Xeon).", "r²SCAN+rVV10 single point on a slab in our DFT code, with a search for lower electronic states, 2 runs (96 to 100 atoms): 98 to 307 s each on 16 vCPUs (AMD EPYC, Intel Xeon).", "optB88-vdW single point on a slab in our DFT code, with a search for lower electronic states, 2 runs (96 to 100 atoms): 34 to 51 s each on 16 vCPUs (AMD EPYC, Intel Xeon).", "RPBE single point on a slab in our DFT code, with a search for lower electronic states, 2 runs (96 to 100 atoms): 19 to 20 s each on 16 vCPUs (AMD EPYC).", "searches for saddles and their ends with a learned potential, and not DFT (100 atoms): 23 s on one shared H100.", "rev-vdW-DF2 force constants of an adsorbate by finite differences in our DFT code (100 atoms): 385 s on 16 vCPUs (AMD EPYC)."]}